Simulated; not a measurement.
{"formula": "MnF5", "space_group": "P2_1", "property": "relaxed structure and formation energy", "method": {"name": "r²SCAN+rVV10", "program": "dft", "known_error": "On crystals of molecules or chains in our tests, it missed measured formation enthalpies by 0.07 eV per atom and volumes by 3% on average; but in 131 F-rich crystals, r²SCAN+rVV10, mostly without a U, made every volume smaller than the measured one, by 6% on average. Its competing phases and elements may have used any of our builds. Put on one zero, their energies agreed within 0.13 meV per atom in nine of ten, but about one magnetic run in fifty ended in another state."}, "notes": ["The hull is built from a list of measured and predicted phases of these elements, in the same method. Most of those were relaxed by a learned potential and then loosely by DFT, which in a few left the potential's cell as it was.", "In our tests the cohesive energies of 22 transition metals missed by 0.4 eV per atom on average, and a compound carries its elements' errors in proportion.", "A label such as Mn1 counts that element's sites, in the structure's order.", "Without a U, the gap in r²SCAN+rVV10 of a compound with moments on an open d shell can be several times too narrow.", "r²SCAN+rVV10 can choose the wrong magnetic order, or give one to a crystal that really has none."], "caution": "Some of these results are doubtful; see the notes after them.", "structure": {"cell": {"a": 5.146, "b": 8.592, "c": 6.709, "beta": 95.31}, "sites": [["Mn", "2a", 0.1656, 0, 0.0557], ["Mn", "2a", 0.2882, 0.4082, 0.587], ["F", "2a", 0.1539, 0.1341, 0.2422], ["F", "2a", 0.1999, 0.8302, 0.929], ["F", "2a", 0.0426, 0.5868, 0.1181], ["F", "2a", 0.1259, 0.4021, 0.8377], ["F", "2a", 0.4399, 0.4098, 0.3739], ["F", "2a", 0.4342, 0.0831, 0.969], ["F", "2a", 0.3811, 0.8869, 0.2598], ["F", "2a", 0.0118, 0.9205, 0.5416], ["F", "2a", 0.2829, 0.2112, 0.6161], ["F", "2a", 0.3226, 0.6019, 0.639]], "relaxed_in": "r²SCAN+rVV10", "before_relaxation": {"source": "a guess, made by putting other elements into another crystal's structure, and relaxing or resizing it with learned potentials", "space_group": "P2_1", "cell": {"a": 5.426, "b": 9.609, "c": 7.322, "beta": 90.34}, "sites": [["Mn", "2a", 0.0201, 0, 0.0992], ["Mn", "2a", 0.4782, 0.4076, 0.5915], ["F", "2a", 0.015, 0.0909, 0.3013], ["F", "2a", 0.0184, 0.8547, 0.9632], ["F", "2a", 0.2019, 0.591, 0.0139], ["F", "2a", 0.2387, 0.3922, 0.7831], ["F", "2a", 0.2438, 0.4211, 0.4357], ["F", "2a", 0.2534, 0.0877, 0.9965], ["F", "2a", 0.264, 0.8882, 0.2283], ["F", "2a", 0.3032, 0.918, 0.5746], ["F", "2a", 0.474, 0.2285, 0.6136], ["F", "2a", 0.4834, 0.5809, 0.6551]]}}, "values": {"formation_energy_eV_per_atom": -2.179, "energy_above_hull_meV_per_atom": 11, "cohesive_energy_eV_per_atom": 3.5, "band_gap_eV": 0.37, "gap_is_direct": true, "least_direct_gap_eV": 0.37, "density_g_per_cm3": 3.37, "volume_Å3_per_atom": 12.31, "magnetic_order": "ferromagnetic", "kind_of_order_is_decided_in_this_method": true, "net_moment_μB_per_formula_unit": 2.0, "dimensions_of_bonding": 1, "is_polar": true, "nearest_neighbours_Å": {"Mn–F": 1.68}, "neighbours": {"Mn1 and Mn2": "6 F (4 at 1.68 to 1.71 and 2 at 1.91 to 1.95 Å) [MnF₆ octahedron, uneven bonds, angles 81 to 98°]", "F1, F2, F3, F5, F6, F8, F9 and F10": "1 Mn at 1.68 to 1.71 Å", "F4 and F7": "2 Mn at 1.91 to 1.95 Å (136 to 139° apart)"}, "shortest_distances_of_other_pairs_Å": {"Mn–Mn": 3.59}, "lowest_mixture_of_other_formulas": [{"formula": "MnF4", "space_group": "I4_1/a", "share_of_atoms": 0.833, "formation_energy_eV_per_atom": -2.61, "structure_is_from": "the Materials Project"}, {"formula": "F2", "space_group": "Cmce", "share_of_atoms": 0.167, "formation_energy_eV_per_atom": -0.092, "structure_is_from": "the Materials Project"}], "energy_above_that_mixture_meV_per_atom": 11}, "notes_on_the_results": {"notes": ["DFT reaches this structure both by itself and after a learned potential has taken the relaxation's first steps. No distortion of lower symmetry was looked for, except any that an order of spins or orbitals brings, so the crystal may be unstable against one.", "The crystal's relaxation moved far from the starting structure.", "Through its 6 F, each Mn shares corners with 2 Mn (Mn–F–Mn 136 to 139°).", "The strongest bonds, judged by their lengths, form chains, and the shortest contact between those is F–F at 2.61 Å.", "The formation energy is relative to antiferromagnetic δ-Mn (lower in r²SCAN+rVV10 than its usual form) and F₂ molecules.", "Another structure of this formula, one built by analogy with a form of CrF₅, in space group Pbcm, lies 5 meV per atom below the crystal, which counts as a tie, and its volume is about 2% larger.", "The band gap is direct, at Γ. Both edges of the gap belong to the majority spin."]}, "run_times": {"relaxation_and_ground_state": ["The learned potential PET-OMat, first guess at the structure, which DFT may not use (24 atoms): 21 s on 4 vCPUs (AMD EPYC).", "r²SCAN+rVV10 single point, 37 runs: from 7 s (24 atoms, 72 k-points, light settings) to 56 s (24 atoms, 72 k-points, spin-polarised, light settings) on 16 vCPUs, summing to 15 min.", "r²SCAN+rVV10 relaxation, 9 runs (spin-polarised): from 14 s (24 atoms, 36 k-points, 2 steps) to 6.1 min (24 atoms, 112 k-points, 15 steps) on 16 vCPUs, summing to 12 min.", "r²SCAN+rVV10 single point with band energies, 2 runs (24 atoms, 144 k-points, spin-polarised): 22 s (bands at 5 k-points) and 45 s (bands at 127 k-points) on 16 vCPUs (AMD EPYC).", "Together these used 7.7 vCPU-hours."]}}